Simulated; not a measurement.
{"fragment": "(CH3)3CN", "formula": "C4H9N", "face": "tetragonal WSi₂(112)", "about": "Part of a network of reactions for the thermal atomic layer deposition of WSi2 on itself. The slab was cut from the crystal at rev-vdW-DF2's lattice (a = 3.226, c = 7.858 Å), and is 8.4 Å thick, with its lowest 57% of atoms held and Si outermost. In rev-vdW-DF2 it had the lowest surface energy of 19 endings of 9 low-index faces that aren't polar, each in its smallest cell, at chemical potentials midway between those of the film's equilibria with its two neighbouring solids. In rev-vdW-DF2's tests of this slab with Cl, CO and an adatom, a finer k-mesh than the energies' moved an energy of adsorption by up to 0.005 eV (0.3%), a wider cell (where the site was the same) by 0.04 eV (2.4%), and more held layers by 0.09 eV (5.5%), where the percentages are of those energies' mean size. Its outer atoms shift off their symmetric places, in patterns that lie within 0.02 eV a cell of one another. The film is taken to be this form of the crystal, though it may grow in another, or be amorphous.", "method": "Plane-wave PAW DFT. rev-vdW-DF2 made the structures and vibrations, from starts that learned potentials proposed, and r²SCAN+rVV10, optB88-vdW and RPBE are single points on those structures. optB88-vdW is close kin to rev-vdW-DF2, so their agreement shows little, and RPBE has no dispersion, so it binds large fragments too weakly. A star marks what is adsorbed. Each fragment is alone in its cell on a clean face, where a film that grows is crowded and rough. Energies are electronic, with no zero-point energy unless they say so. The slab is W24Si60, with its lowest 48 atoms held, in a cell of 1.24 nm² by 25 Å, with a dipole correction. Its k-mesh is 2×2 shifted for structures and 3×3 for energies, which are extrapolated from a Gaussian smearing of 0.2 eV. Each energy had a search for lower electronic states. rev-vdW-DF2's also tested for a magnet, and the other methods have spin only where it found one. Free molecules and solids were relaxed in rev-vdW-DF2 too, in cells and meshes of their own, and each method has one cutoff for them and the slab. Atoms count as bonded within 1.22 times the sum of their covalent radii plus 0.1 Å, and hollows of different stacking aren't told apart. Wavenumbers are with the slab held still, so by the reduced mass the stretch of a bond to one of its atoms is too low, by up to about half where that atom is much the lighter.", "search": "The learned potential PET-MAD relaxed 112 starts, which were made by docking it at random sites. It then tried 96 changes to the lowest. Another learned potential relaxed 144 more starts. DFT relaxed 2 of the proposed structures.", "known_errors": ["Against 9 binding energies of H, O and small molecules on Ru, Rh and Ir, derived from measurements, the mean absolute error was 0.33 eV (29% of the mean size) in rev-vdW-DF2, 0.49 (43%) in r²SCAN+rVV10, 0.33 (29%) in optB88-vdW and 0.29 (25%) in RPBE. In rev-vdW-DF2, all of them were too strong. RPBE's error is mostly that of NH₃ and two alkanes, which it binds too weakly or not at all. In rev-vdW-DF2, 7 differences between them of over 0.2 eV (0.61 on average) were 25% off, and 100% had the right sign. So rev-vdW-DF2 missed our pass mark (0.2 eV and 25%, with differences under 50% off and 85% right in sign). Trends between faces are barely tested. No measured case had a halogen, a precursor or a large ligand, or was on Mo or a compound.", "A random 75 early fragments were searched again, about three times as hard and from another seed. In rev-vdW-DF2 that found a state over 0.1 eV lower (3% of a mean formation energy) in 6 of them, by at most 0.8 eV. The larger ones among them had had about 50 to 65 starts on PET-MAD, where later ones have 112."], "first_starts_that_became_something_else_on_PET-MAD": {"CH3C(CH3)NCH3*": 19}, "formation_energy_eV": {"reaction": "4 CH4(g) + NH3(g) → (CH3)3CN* + 5 H2(g)", "rev-vdW-DF2": 1.74, "r²SCAN+rVV10": 2.09, "optB88-vdW": 1.64, "RPBE": 3.66, "range": "2.02 eV, 88% of their mean size (0.45 eV without RPBE)", "signs": "agree"}, "in_rev-vdW-DF2": {"bonded": "N to 2 Si and 1 W", "bonds_to_the_slab_Å": {"N14–Si(s)": [1.81, 1.85], "N14–W(s)": [2.29]}, "own_bonds_Å": {"C1–C5": 1.54, "C5–C6": 1.53, "C5–C10": 1.53, "C5–N14": 1.53}, "bader_charge_e": -1.43, "bader_charges_e": {"C1": 0.01, "C5": 0.3, "C6": 0.01, "C10": 0.01, "N14": -1.76}, "work_function_eV": {"clean": 4.63, "with_it": 4.09}, "d_band_centre_of_the_bonded_atoms_when_clean_eV": -0.31, "largest_move_of_a_slab_atom_Å": 0.45, "wavenumbers_cm-1": "81 88 109 205 219 238 260 287 292 371 394 487 525 642 758 846 901 906 927 1008 1011 1145 1202 1220 1344 1347 1374 1415 1418 1420 1440 1441 1450 2918 2922 2929 2988 2988 2998 3009 3011 3017", "poses_and_their_eV_above_it_on_the_structures_mesh": [["N to 2 Si and 1 W", 0.0], ["N to 2 Si", 0.44]], "structure_Å": "C1 0.00 0.00 2.68; H2 0.85 -0.57 2.26; H3 -0.03 -0.18 3.76; H4 0.19 1.07 2.50; C5 -1.33 -0.43 2.04; C6 -2.48 0.38 2.63; H7 -3.44 0.12 2.16; H8 -2.55 0.18 3.71; H9 -2.31 1.47 2.51; C10 -1.57 -1.92 2.29; H11 -0.72 -2.53 1.93; H12 -2.48 -2.27 1.79; H13 -1.68 -2.09 3.37; N14 -1.22 -0.15 0.54; W(s) -2.72 -0.25 -1.18; Si(s) -0.13 -1.15 -0.51; Si(s) -1.21 1.62 0.01"}, "run_times": ["a search for a fragment's poses with the learned potential PET-MAD (98 atoms): 665 s on 16 vCPUs (AMD EPYC).", "relaxations with a learned potential, and not DFT (98 atoms): 31 s on one shared H100.", "rev-vdW-DF2 relaxation of a slab, 3 runs (84 to 98 atoms): 26 to 480 s each on 16 vCPUs (AMD EPYC, Intel Xeon).", "rev-vdW-DF2 single point on a slab, with a search for lower electronic states, 3 runs (84 to 98 atoms): 16 to 255 s each on 16 vCPUs (AMD EPYC).", "r²SCAN+rVV10 single point on a slab, with a search for lower electronic states, 2 runs (84 to 98 atoms): 82 to 172 s each on 16 vCPUs (AMD EPYC, Intel Xeon).", "optB88-vdW single point on a slab, with a search for lower electronic states, 2 runs (84 to 98 atoms): 29 to 52 s each on 16 vCPUs (AMD EPYC).", "RPBE single point on a slab, with a search for lower electronic states, 2 runs (84 to 98 atoms): 19 to 32 s each on 16 vCPUs (AMD EPYC).", "rev-vdW-DF2 force constants of an adsorbate by finite differences in the DFT code, 3 runs (98 atoms): 460 to 1,052 s each on 16 vCPUs (AMD EPYC, Intel Xeon)."]}